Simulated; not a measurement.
{"formula": "V6O13", "space_group": "C2/m", "property": "the elastic constants, and the bulk, shear and Young's moduli", "method": {"name": "small strains, starting from the crystal as relaxed in SCAN", "program": "VASP 6.6.1", "run_in": "SCAN", "as_run": ["VASP strained the relaxed crystal, in SCAN."], "in_general": "The cell is strained slightly along each independent direction, its atoms are relaxed, and the elastic constants are read from the stresses, in the ground state's own method and magnetic order. The moduli are Hill's means for a dense polycrystal at 0 K. They say how a perfect crystal gives at first, and nothing of when it yields or breaks. Our DFT code, VASP or ABINIT gives the forces and stresses, and our own scripts fit the constants to them. Outside our DFT code they also relax the atoms, and they correct VASP's stress for its cutoff.", "caveats": ["The ground state's runs didn't search the filling of the open d or f shell, so a state of lower energy, perhaps with a gap, may have been missed."]}, "notes": ["VASP strained the relaxed crystal, in SCAN."], "values": {"bulk_modulus_in_GPa": null, "shear_modulus_in_GPa": null, "Young's_modulus_in_GPa": null}, "structure": {"cell": {"a": 11.846, "b": 3.653, "c": 10.112, "beta": 100.76}, "sites": [["V", "4i", 0.0874, 0, 0.638], ["V", "4i", 0.1474, 0, 0], ["V", "4i", 0.211, 0, 0.3632], ["O", "2a", 0, 0, 0], ["O", "4i", 0.0625, 0, 0.4077], ["O", "4i", 0.1133, 0, 0.8034], ["O", "4i", 0.1769, 0, 0.1985], ["O", "4i", 0.2508, 0, 0.593], ["O", "4i", 0.3197, 0, 0.999], ["O", "4i", 0.3799, 0, 0.3859]], "relaxed_in": "SCAN", "starting_structure": "a measured one from the Crystallography Open Database"}, "notes_on_the_results": {"notes": ["Stiffness: no result. A strained cell's calculation didn't finish."]}, "run_times": {"this_calculation": ["The learned potential PET-OMat, finite-difference Hessian to precondition DFT's relaxation, 7 runs (19 atoms): 13 to 16 s each on 4 vCPUs (Intel Xeon), summing to 1.7 min.", "VASP, SCAN relaxation in a fixed cell for the elastic constants, unfinished (19 atoms, 1,350 k-points, spin-polarised): 5.0 h on 32 vCPUs (AMD EPYC).", "Together these used 160 vCPU-hours."]}}